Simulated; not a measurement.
{"material": "amorphous Sc₀.₆Nb₀.₄O₁.₃₈N₀.₃₅ on GaN", "family": "amorphous insulators on GaN and silicon carbide", "design": {"channel": "GaN", "host": "Sc", "guest": "Nb", "share": 0.4, "nitrogen": 0.2}, "what": "one periodic stack of amorphous Sc₀.₆Nb₀.₄O₁.₃₈N₀.₃₅ and GaN(0001), with two interfaces", "formula": "Ga120Nb16Sc24H18N136O61", "method": "Quenched from the melt with the learned potential PET-MAD, and partly relaxed in r²SCAN with the channel's inner planes held. The barriers use this stack's line-up, HSE06 edges for the channel, and dielectric-dependent PBE0 edges for the vibrating glass. The channel is two mirrored halves, whose backs are capped with hydrogen and face each other across a gap.", "check_against_measurements": {"summary": "Barriers for holes were compared with 18 photoemission values from three groups, mostly of simple oxides on GaN. A change of insulator within one group's values was 0.63 eV off, against 1.03 eV for predicting no change, but among the metal oxides alone it was hardly better than predicting no change. Barriers for electrons failed the same check (1.6 eV off, no better than no change), and oxynitrides, the interface's own dipole and the other properties are unchecked.", "properties": {"barrier for holes": {"bar": "missed, with an error in a change of 0.63 eV, where 0.5 was allowed and predicting no change gives 1.03", "least_change_taken_as_resolved": "0.65 eV"}}, "failed": {"barrier for electrons": "an error in a change of 1.63 eV, against a bar of 0.50 and 1.60 for predicting no change"}}, "known_limit": "Against 12 measured cases on GaN and SiC, ten of this method's conduction edges were within about 0.8 eV, as often high as low. MgO's was about 3 eV too low, and that of an oxide of Al and Ti 1.5 eV too high. So a change in the barrier for electrons between insulators was no better than predicting none.", "caveats": ["By our own rule, a cell is partly crystallised if its cations' strongest Bragg peak is over half a perfect crystal's. Glassy ones have 0.15 to 0.4 of it, and some lie between.", "The hybrid's gaps of these glasses can miss those of real films by about 2 eV either way. Silica's is 9.9 eV against a measured 8.9 (Afanas'ev and Stesmans, 2000), and MgO's barriers on GaN are 2.3 eV for holes and 0.1 for electrons, against a measured 1.2 and 2.8 (Supardan and colleagues, 2019)."], "quench_ps": 13.8, "partly_crystallised": false, "strongest_bragg_peak_of_the_cations": 0.404, "barriers_ev": {"electrons": 0.696, "holes": 0.267}, "r2scan_gap_at_one_k_point_ev": 2.1, "largest_force_left_ev_angstrom": 0.221, "structure_from_learned_potential": {"lattice_angstrom": [[9.567, 5.524, 0.0], [-9.567, 5.524, 0.0], [0.0, 0.0, 46.926]], "sites_fractional": [["Ga", 0.9955, 0.5026, 0.5983], ["Ga", 0.1632, 0.8334, 0.5982], ["Ga", 0.9978, 0.0026, 0.5969], ["Ga", 0.1633, 0.3369, 0.5973], ["Ga", 0.3305, 0.6705, 0.5976], ["Ga", 0.3293, 0.1695, 0.5961], ["Ga", 0.4947, 0.5027, 0.5977], ["Ga", 0.6604, 0.835, 0.5994], ["Ga", 0.4955, 0.0012, 0.5996], ["Ga", 0.6618, 0.3363, 0.597], ["Ga", 0.83, 0.67, 0.5983], ["Ga", 0.8293, 0.1659, 0.599], ["N", 0.1622, 0.6664, 0.5842], ["N", 0.3293, 0.0014, 0.5848], ["N", 0.1623, 0.17, 0.5836], ["N", 0.3291, 0.5024, 0.5838], ["N", 0.497, 0.836, 0.5842], ["N", 0.4963, 0.3365, 0.5836], ["N", 0.662, 0.6695, 0.5851], ["N", 0.8288, 0.9994, 0.5847], ["N", 0.6635, 0.1685, 0.5855], ["N", 0.8301, 0.5016, 0.5842], ["N", 0.9982, 0.8361, 0.5845], ["N", 0.9948, 0.3348, 0.5848], ["Ga", 0.1662, 0.6664, 0.5426], ["Ga", 0.3331, 0.9996, 0.5429], ["Ga", 0.166, 0.1672, 0.5422], ["Ga", 0.333, 0.5004, 0.5425], ["Ga", 0.5, 0.8337, 0.5429], ["Ga", 0.4998, 0.3341, 0.5422], ["Ga", 0.6661, 0.6674, 0.5431], ["Ga", 0.8323, 0.9996, 0.5429], ["Ga", 0.6662, 0.1665, 0.5432], ["Ga", 0.8333, 0.5003, 0.5426], ["Ga", 0.0, 0.8335, 0.5428], ["Ga", 0.9991, 0.3335, 0.5429], ["N", 0.0, 0.5, 0.5289], ["N", 0.1667, 0.8333, 0.5289], ["N", 0.0, 0.0, 0.5289], ["N", 0.1667, 0.3333, 0.5289], ["N", 0.3333, 0.6667, 0.5289], ["N", 0.3333, 0.1667, 0.5289], ["N", 0.5, 0.5, 0.5289], ["N", 0.6667, 0.8333, 0.5289], ["N", 0.5, 0.0, 0.5289], ["N", 0.6667, 0.3333, 0.5289], ["N", 0.8333, 0.6667, 0.5289], ["N", 0.8333, 0.1667, 0.5289], ["Ga", 0.0, 0.5, 0.4872], ["Ga", 0.1667, 0.8333, 0.4872], ["Ga", 0.0, 0.0, 0.4872], ["Ga", 0.1667, 0.3333, 0.4872], ["Ga", 0.3333, 0.6667, 0.4872], ["Ga", 0.3333, 0.1667, 0.4872], ["Ga", 0.5, 0.5, 0.4872], ["Ga", 0.6667, 0.8333, 0.4872], ["Ga", 0.5, 0.0, 0.4872], ["Ga", 0.6667, 0.3333, 0.4872], ["Ga", 0.8333, 0.6667, 0.4872], ["Ga", 0.8333, 0.1667, 0.4872], ["N", 0.1667, 0.6667, 0.4736], ["N", 0.3333, 1.0, 0.4736], ["N", 0.1667, 0.1667, 0.4736], ["N", 0.3333, 0.5, 0.4736], ["N", 0.5, 0.8333, 0.4736], ["N", 0.5, 0.3333, 0.4736], ["N", 0.6667, 0.6667, 0.4736], ["N", 0.8333, 1.0, 0.4736], ["N", 0.6667, 0.1667, 0.4736], ["N", 0.8333, 0.5, 0.4736], ["N", 0.0, 0.8333, 0.4736], ["N", 1.0, 0.3333, 0.4736], ["Ga", 0.1667, 0.6667, 0.4319], ["Ga", 0.3333, 1.0, 0.4319], ["Ga", 0.1667, 0.1667, 0.4319], ["Ga", 0.3333, 0.5, 0.4319], ["Ga", 0.5, 0.8333, 0.4319], ["Ga", 0.5, 0.3333, 0.4319], ["Ga", 0.6667, 0.6667, 0.4319], ["Ga", 0.8333, 1.0, 0.4319], ["Ga", 0.6667, 0.1667, 0.4319], ["Ga", 0.8333, 0.5, 0.4319], ["Ga", 0.0, 0.8333, 0.4319], ["Ga", 1.0, 0.3333, 0.4319], ["N", 0.0, 0.5, 0.4182], ["N", 0.1667, 0.8333, 0.4182], ["N", 0.0, 0.0, 0.4182], ["N", 0.1667, 0.3333, 0.4182], ["N", 0.3333, 0.6667, 0.4182], ["N", 0.3333, 0.1667, 0.4182], ["N", 0.5, 0.5, 0.4182], ["N", 0.6667, 0.8333, 0.4182], ["N", 0.5, 0.0, 0.4182], ["N", 0.6667, 0.3333, 0.4182], ["N", 0.8333, 0.6667, 0.4182], ["N", 0.8333, 0.1667, 0.4182], ["Ga", 0.0, 0.5, 0.3765], ["Ga", 0.1667, 0.8333, 0.3765], ["Ga", 0.0, 0.0, 0.3765], ["Ga", 0.1667, 0.3333, 0.3765], ["Ga", 0.3333, 0.6667, 0.3765], ["Ga", 0.3333, 0.1667, 0.3765], ["Ga", 0.5, 0.5, 0.3765], ["Ga", 0.6667, 0.8333, 0.3765], ["Ga", 0.5, 0.0, 0.3765], ["Ga", 0.6667, 0.3333, 0.3765], ["Ga", 0.8333, 0.6667, 0.3765], ["Ga", 0.8333, 0.1667, 0.3765], ["N", 0.1667, 0.6667, 0.3629], ["N", 0.3333, 1.0, 0.3629], ["N", 0.1667, 0.1667, 0.3629], ["N", 0.3333, 0.5, 0.3629], ["N", 0.5, 0.8333, 0.3629], ["N", 0.5, 0.3333, 0.3629], ["N", 0.6667, 0.6667, 0.3629], ["N", 0.8333, 1.0, 0.3629], ["N", 0.6667, 0.1667, 0.3629], ["N", 0.8333, 0.5, 0.3629], ["N", 0.0, 0.8333, 0.3629], ["N", 1.0, 0.3333, 0.3629], ["H", 0.3333, 1.0, 0.3411], ["H", 0.1667, 0.1667, 0.3411], ["H", 0.3333, 0.5, 0.3411], ["H", 0.5, 0.8333, 0.3411], ["H", 0.6667, 0.6667, 0.3411], ["H", 0.6667, 0.1667, 0.3411], ["H", 0.8333, 0.5, 0.3411], ["H", 0.0, 0.8333, 0.3411], ["H", 1.0, 0.3333, 0.3411], ["Ga", 0.0001, 0.5033, 0.9994], ["Ga", 0.1685, 0.8329, 0.9999], ["Ga", 0.0013, 0.0022, 0.0077], ["Ga", 0.168, 0.3393, 0.9989], ["Ga", 0.3337, 0.6695, 0.9997], ["Ga", 0.334, 0.1681, 0.9998], ["Ga", 0.497, 0.501, 0.0007], ["Ga", 0.6677, 0.838, 0.9991], ["Ga", 0.5017, 0.0028, 0.9991], ["Ga", 0.6645, 0.3348, 0.0003], ["Ga", 0.8307, 0.6661, 0.0007], ["Ga", 0.8353, 0.1682, 0.998], ["N", 0.1669, 0.6665, 0.0138], ["N", 0.3338, 0.0006, 0.0131], ["N", 0.1669, 0.1716, 0.0135], ["N", 0.3315, 0.5026, 0.0141], ["N", 0.5014, 0.8358, 0.0131], ["N", 0.4997, 0.3358, 0.0143], ["N", 0.6654, 0.6708, 0.0136], ["N", 0.8333, 0.0021, 0.0137], ["N", 0.6696, 0.169, 0.0129], ["N", 0.833, 0.5007, 0.0138], ["N", 0.0006, 0.8339, 0.0135], ["N", 0.999, 0.3345, 0.0127], ["Ga", 0.1668, 0.666, 0.0553], ["Ga", 0.3339, 0.0, 0.055], ["Ga", 0.1691, 0.1698, 0.056], ["Ga", 0.3331, 0.5007, 0.0554], ["Ga", 0.4999, 0.8334, 0.055], ["Ga", 0.5006, 0.334, 0.0555], ["Ga", 0.6661, 0.6672, 0.0552], ["Ga", 0.8311, 0.0003, 0.0561], ["Ga", 0.6671, 0.167, 0.0548], ["Ga", 0.8334, 0.4994, 0.0553], ["Ga", 0.0003, 0.8314, 0.0562], ["Ga", 0.9999, 0.3336, 0.0546], ["N", 0.0, 0.5, 0.069], ["N", 0.1667, 0.8333, 0.069], ["N", 0.0, 0.0, 0.069], ["N", 0.1667, 0.3333, 0.069], ["N", 0.3333, 0.6667, 0.069], ["N", 0.3333, 0.1667, 0.069], ["N", 0.5, 0.5, 0.069], ["N", 0.6667, 0.8333, 0.069], ["N", 0.5, 0.0, 0.069], ["N", 0.6667, 0.3333, 0.069], ["N", 0.8333, 0.6667, 0.069], ["N", 0.8333, 0.1667, 0.069], ["Ga", 0.0, 0.5, 0.1107], ["Ga", 0.1667, 0.8333, 0.1107], ["Ga", 0.0, 0.0, 0.1107], ["Ga", 0.1667, 0.3333, 0.1107], ["Ga", 0.3333, 0.6667, 0.1107], ["Ga", 0.3333, 0.1667, 0.1107], ["Ga", 0.5, 0.5, 0.1107], ["Ga", 0.6667, 0.8333, 0.1107], ["Ga", 0.5, 0.0, 0.1107], ["Ga", 0.6667, 0.3333, 0.1107], ["Ga", 0.8333, 0.6667, 0.1107], ["Ga", 0.8333, 0.1667, 0.1107], ["N", 0.1667, 0.6667, 0.1243], ["N", 0.3333, 1.0, 0.1243], ["N", 0.1667, 0.1667, 0.1243], ["N", 0.3333, 0.5, 0.1243], ["N", 0.5, 0.8333, 0.1243], ["N", 0.5, 0.3333, 0.1243], ["N", 0.6667, 0.6667, 0.1243], ["N", 0.8333, 1.0, 0.1243], ["N", 0.6667, 0.1667, 0.1243], ["N", 0.8333, 0.5, 0.1243], ["N", 0.0, 0.8333, 0.1243], ["N", 1.0, 0.3333, 0.1243], ["Ga", 0.1667, 0.6667, 0.166], ["Ga", 0.3333, 1.0, 0.166], ["Ga", 0.1667, 0.1667, 0.166], ["Ga", 0.3333, 0.5, 0.166], ["Ga", 0.5, 0.8333, 0.166], ["Ga", 0.5, 0.3333, 0.166], ["Ga", 0.6667, 0.6667, 0.166], ["Ga", 0.8333, 1.0, 0.166], ["Ga", 0.6667, 0.1667, 0.166], ["Ga", 0.8333, 0.5, 0.166], ["Ga", 0.0, 0.8333, 0.166], ["Ga", 1.0, 0.3333, 0.166], ["N", 0.0, 0.5, 0.1797], ["N", 0.1667, 0.8333, 0.1797], ["N", 0.0, 0.0, 0.1797], ["N", 0.1667, 0.3333, 0.1797], ["N", 0.3333, 0.6667, 0.1797], ["N", 0.3333, 0.1667, 0.1797], ["N", 0.5, 0.5, 0.1797], ["N", 0.6667, 0.8333, 0.1797], ["N", 0.5, 0.0, 0.1797], ["N", 0.6667, 0.3333, 0.1797], ["N", 0.8333, 0.6667, 0.1797], ["N", 0.8333, 0.1667, 0.1797], ["Ga", 0.0, 0.5, 0.2214], ["Ga", 0.1667, 0.8333, 0.2214], ["Ga", 0.0, 0.0, 0.2214], ["Ga", 0.1667, 0.3333, 0.2214], ["Ga", 0.3333, 0.6667, 0.2214], ["Ga", 0.3333, 0.1667, 0.2214], ["Ga", 0.5, 0.5, 0.2214], ["Ga", 0.6667, 0.8333, 0.2214], ["Ga", 0.5, 0.0, 0.2214], ["Ga", 0.6667, 0.3333, 0.2214], ["Ga", 0.8333, 0.6667, 0.2214], ["Ga", 0.8333, 0.1667, 0.2214], ["N", 0.1667, 0.6667, 0.235], ["N", 0.3333, 1.0, 0.235], ["N", 0.1667, 0.1667, 0.235], ["N", 0.3333, 0.5, 0.235], ["N", 0.5, 0.8333, 0.235], ["N", 0.5, 0.3333, 0.235], ["N", 0.6667, 0.6667, 0.235], ["N", 0.8333, 1.0, 0.235], ["N", 0.6667, 0.1667, 0.235], ["N", 0.8333, 0.5, 0.235], ["N", 0.0, 0.8333, 0.235], ["N", 1.0, 0.3333, 0.235], ["H", 0.3333, 1.0, 0.2568], ["H", 0.1667, 0.1667, 0.2568], ["H", 0.3333, 0.5, 0.2568], ["H", 0.5, 0.8333, 0.2568], ["H", 0.6667, 0.6667, 0.2568], ["H", 0.6667, 0.1667, 0.2568], ["H", 0.8333, 0.5, 0.2568], ["H", 0.0, 0.8333, 0.2568], ["H", 1.0, 0.3333, 0.2568], ["Nb", 0.3142, 0.5161, 0.6608], ["Sc", 0.1654, 0.232, 0.8809], ["Sc", 0.5014, 0.1989, 0.8277], ["O", 0.636, 0.4945, 0.684], ["Nb", 0.8307, 0.025, 0.9281], ["O", 0.9244, 0.2629, 0.7307], ["Sc", 0.6658, 0.6749, 0.9403], ["Sc", 0.1668, 0.9887, 0.8313], ["Nb", 0.209, 0.0642, 0.7676], ["O", 0.6993, 0.0114, 0.6932], ["O", 0.3296, 0.1792, 0.962], ["O", 0.0204, 0.1738, 0.6841], ["O", 0.1582, 0.3492, 0.6377], ["O", 0.7539, 0.9294, 0.7903], ["O", 0.534, 0.5162, 0.744], ["O", 0.5337, 0.3673, 0.8513], ["Sc", 0.8163, 0.5225, 0.66], ["O", 0.2978, 0.6969, 0.8224], ["O", 0.4967, 0.6731, 0.916], ["O", 0.5247, 0.0041, 0.9602], ["O", 0.5941, 0.3531, 0.7936], ["O", 0.6573, 0.8546, 0.6394], ["O", 0.32, 0.1913, 0.6353], ["N", 0.1542, 0.5075, 0.6839], ["Sc", 0.9871, 0.8496, 0.7103], ["O", 0.0034, 0.004, 0.7404], ["Sc", 0.0014, 0.3506, 0.934], ["O", 0.3503, 0.3829, 0.9072], ["Sc", 0.6195, 0.5269, 0.8214], ["O", 0.1749, 0.2231, 0.7736], ["N", 0.2095, 0.4016, 0.8509], ["O", 0.1924, 0.9148, 0.7384], ["O", 0.1752, 0.3728, 0.9596], ["Sc", 0.0697, 0.2109, 0.7294], ["Sc", 0.2236, 0.649, 0.7822], ["O", 0.754, 0.6273, 0.8637], ["Nb", 0.3405, 0.5128, 0.9357], ["O", 0.1269, 0.1354, 0.8421], ["Sc", 0.9813, 0.3266, 0.661], ["N", 0.9825, 0.6657, 0.9102], ["O", 0.1504, 0.7996, 0.9617], ["Nb", 0.3373, 0.0517, 0.7118], ["N", 0.3861, 0.6641, 0.7582], ["Nb", 0.3611, 0.4869, 0.7627], ["N", 0.3317, 0.6649, 0.6385], ["O", 0.203, 0.0859, 0.9001], ["O", 0.4546, 0.6455, 0.6905], ["Nb", 0.4925, 0.3434, 0.6613], ["O", 0.8073, 0.6486, 0.9622], ["O", 0.0385, 0.8527, 0.8609], ["Nb", 0.7133, 0.546, 0.7583], ["Nb", 0.9021, 0.7493, 0.8863], ["Nb", 0.3417, 0.5553, 0.8311], ["N", 0.8123, 0.7092, 0.736], ["Nb", 0.1525, 0.6977, 0.93], ["O", 0.1724, 0.5304, 0.9176], ["Sc", 0.653, 0.6665, 0.7028], ["O", 0.1164, 0.6001, 0.7445], ["O", 0.4851, 0.9853, 0.638], ["N", 0.6962, 0.1362, 0.7598], ["O", 0.3394, 0.6826, 0.9592], ["O", 0.4592, 0.1888, 0.6812], ["Nb", 0.7283, 0.1607, 0.7158], ["N", 0.3629, 0.1846, 0.7385], ["Sc", 0.2828, 0.6313, 0.7184], ["Sc", 0.8295, 0.9863, 0.661], ["O", 0.67, 0.0073, 0.9122], ["O", 0.8277, 0.3376, 0.9178], ["Sc", 0.8187, 0.4996, 0.9364], ["O", 0.5266, 0.0851, 0.7218], ["Sc", 0.9481, 0.4777, 0.7212], ["O", 0.2049, 0.4666, 0.793], ["O", 0.3508, 0.0471, 0.8546], ["O", 0.8468, 0.163, 0.6384], ["Sc", 0.5419, 0.4986, 0.8808], ["O", 0.6502, 0.3294, 0.9602], ["N", 0.4736, 0.506, 0.9606], ["O", 0.055, 0.9307, 0.7941], ["O", 0.9878, 0.1707, 0.9075], ["O", 0.5149, 0.6131, 0.8506], ["N", 0.9889, 0.6488, 0.6905], ["O", 0.654, 0.513, 0.9162], ["O", 0.9823, 0.4987, 0.6394], ["Sc", 0.1109, 0.2684, 0.8129], ["O", 0.8138, 0.3219, 0.6896], ["Sc", 0.4848, 0.8459, 0.9335], ["O", 0.7632, 0.41, 0.7434], ["Nb", 0.1419, 0.6823, 0.6662], ["O", 0.1522, 0.8007, 0.6371], ["N", 0.3112, 0.8489, 0.9116], ["Sc", 0.8675, 0.8531, 0.7739], ["O", 0.9204, 0.2258, 0.8068], ["O", 0.0105, 0.025, 0.6371], ["N", 0.8514, 0.1513, 0.9574], ["O", 0.3063, 0.8005, 0.6906], ["O", 0.8217, 0.8345, 0.6875], ["Nb", 0.3344, 0.0303, 0.8955], ["Sc", 0.5444, 0.2062, 0.7634], ["O", 0.4611, 0.4862, 0.6373], ["Sc", 0.4669, 0.3134, 0.9379], ["N", 0.1698, 0.0194, 0.6872], ["Nb", 0.7412, 0.0924, 0.7949], ["O", 0.6404, 0.357, 0.6366], ["O", 0.4368, 0.4897, 0.8023], ["O", 0.236, 0.4147, 0.7317], ["N", 0.3428, 0.0909, 0.7951], ["O", 0.6162, 0.1107, 0.8194], ["N", 0.7693, 0.6483, 0.7921], ["N", 0.4961, 0.1759, 0.9104], ["O", 0.9909, 0.5055, 0.9596], ["Nb", 0.1645, 0.147, 0.6626], ["O", 0.836, 0.8472, 0.9124], ["Sc", 0.4924, 0.8545, 0.6615], ["Sc", 0.6548, 0.1745, 0.9341], ["O", 0.3172, 0.3304, 0.6791], ["O", 0.8277, 0.6622, 0.6365], ["O", 0.6867, 0.8555, 0.9586]]}, "structure_after_r2scan": {"lattice_angstrom": [[9.567, 5.524, 0.0], [-9.567, 5.524, 0.0], [0.0, 0.0, 46.926]], "sites_fractional": [["Ga", 0.9999, 0.5021, 0.5985], ["Ga", 0.1669, 0.8323, 0.5987], ["Ga", 0.0022, 0.0022, 0.5973], ["Ga", 0.1672, 0.3369, 0.5973], ["Ga", 0.335, 0.6701, 0.598], ["Ga", 0.3334, 0.169, 0.5961], ["Ga", 0.4985, 0.5017, 0.5977], ["Ga", 0.6652, 0.8351, 0.5995], ["Ga", 0.4992, 0.0007, 0.5997], ["Ga", 0.6659, 0.3358, 0.597], ["Ga", 0.834, 0.669, 0.5984], ["Ga", 0.8338, 0.1654, 0.5992], ["N", 0.1663, 0.6661, 0.5843], ["N", 0.3326, 0.0006, 0.5849], ["N", 0.1664, 0.17, 0.5838], ["N", 0.3331, 0.5022, 0.5838], ["N", 0.5011, 0.8358, 0.5843], ["N", 0.5001, 0.3359, 0.5835], ["N", 0.6659, 0.669, 0.5852], ["N", 0.8334, 0.9993, 0.5847], ["N", 0.6675, 0.168, 0.5855], ["N", 0.8342, 0.5011, 0.5842], ["N", 0.0023, 0.8357, 0.5846], ["N", 0.9988, 0.3346, 0.5848], ["Ga", 0.1666, 0.6663, 0.5428], ["Ga", 0.3334, 0.9994, 0.543], ["Ga", 0.1664, 0.1672, 0.5424], ["Ga", 0.3334, 0.5005, 0.5426], ["Ga", 0.5005, 0.8337, 0.543], ["Ga", 0.5003, 0.3342, 0.5423], ["Ga", 0.6667, 0.6675, 0.5432], ["Ga", 0.8329, 0.9996, 0.5431], ["Ga", 0.6667, 0.1664, 0.5434], ["Ga", 0.8339, 0.5003, 0.5428], ["Ga", 0.0005, 0.8335, 0.543], ["Ga", 0.9996, 0.3336, 0.543], ["N", 0.0, 0.5, 0.5289], ["N", 0.1667, 0.8333, 0.5289], ["N", 0.0, 0.0, 0.5289], ["N", 0.1667, 0.3333, 0.5289], ["N", 0.3333, 0.6667, 0.5289], ["N", 0.3333, 0.1667, 0.5289], ["N", 0.5, 0.5, 0.5289], ["N", 0.6667, 0.8333, 0.5289], ["N", 0.5, 0.0, 0.5289], ["N", 0.6667, 0.3333, 0.5289], ["N", 0.8333, 0.6667, 0.5289], ["N", 0.8333, 0.1667, 0.5289], ["Ga", 0.0, 0.5, 0.4872], ["Ga", 0.1667, 0.8333, 0.4872], ["Ga", 0.0, 0.0, 0.4872], ["Ga", 0.1667, 0.3333, 0.4872], ["Ga", 0.3333, 0.6667, 0.4872], ["Ga", 0.3333, 0.1667, 0.4872], ["Ga", 0.5, 0.5, 0.4872], ["Ga", 0.6667, 0.8333, 0.4872], ["Ga", 0.5, 0.0, 0.4872], ["Ga", 0.6667, 0.3333, 0.4872], ["Ga", 0.8333, 0.6667, 0.4872], ["Ga", 0.8333, 0.1667, 0.4872], ["N", 0.1667, 0.6667, 0.4736], ["N", 0.3333, 1.0, 0.4736], ["N", 0.1667, 0.1667, 0.4736], ["N", 0.3333, 0.5, 0.4736], ["N", 0.5, 0.8333, 0.4736], ["N", 0.5, 0.3333, 0.4736], ["N", 0.6667, 0.6667, 0.4736], ["N", 0.8333, 1.0, 0.4736], ["N", 0.6667, 0.1667, 0.4736], ["N", 0.8333, 0.5, 0.4736], ["N", 0.0, 0.8333, 0.4736], ["N", 1.0, 0.3333, 0.4736], ["Ga", 0.1667, 0.6667, 0.4319], ["Ga", 0.3333, 1.0, 0.4319], ["Ga", 0.1667, 0.1667, 0.4319], ["Ga", 0.3333, 0.5, 0.4319], ["Ga", 0.5, 0.8333, 0.4319], ["Ga", 0.5, 0.3333, 0.4319], ["Ga", 0.6667, 0.6667, 0.4319], ["Ga", 0.8333, 1.0, 0.4319], ["Ga", 0.6667, 0.1667, 0.4319], ["Ga", 0.8333, 0.5, 0.4319], ["Ga", 0.0, 0.8333, 0.4319], ["Ga", 1.0, 0.3333, 0.4319], ["N", 0.0, 0.5, 0.4182], ["N", 0.1667, 0.8333, 0.4182], ["N", 0.0, 0.0, 0.4182], ["N", 0.1667, 0.3333, 0.4182], ["N", 0.3333, 0.6667, 0.4182], ["N", 0.3333, 0.1667, 0.4182], ["N", 0.5, 0.5, 0.4182], ["N", 0.6667, 0.8333, 0.4182], ["N", 0.5, 0.0, 0.4182], ["N", 0.6667, 0.3333, 0.4182], ["N", 0.8333, 0.6667, 0.4182], ["N", 0.8333, 0.1667, 0.4182], ["Ga", 0.0, 0.5, 0.3765], ["Ga", 0.1667, 0.8333, 0.3765], ["Ga", 0.0, 0.0, 0.3765], ["Ga", 0.1667, 0.3333, 0.3765], ["Ga", 0.3333, 0.6667, 0.3765], ["Ga", 0.3333, 0.1667, 0.3765], ["Ga", 0.5, 0.5, 0.3765], ["Ga", 0.6667, 0.8333, 0.3765], ["Ga", 0.5, 0.0, 0.3765], ["Ga", 0.6667, 0.3333, 0.3765], ["Ga", 0.8333, 0.6667, 0.3765], ["Ga", 0.8333, 0.1667, 0.3765], ["N", 0.1667, 0.6667, 0.3629], ["N", 0.3333, 1.0, 0.3629], ["N", 0.1667, 0.1667, 0.3629], ["N", 0.3333, 0.5, 0.3629], ["N", 0.5, 0.8333, 0.3629], ["N", 0.5, 0.3333, 0.3629], ["N", 0.6667, 0.6667, 0.3629], ["N", 0.8333, 1.0, 0.3629], ["N", 0.6667, 0.1667, 0.3629], ["N", 0.8333, 0.5, 0.3629], ["N", 0.0, 0.8333, 0.3629], ["N", 1.0, 0.3333, 0.3629], ["H", 0.3333, 1.0, 0.3411], ["H", 0.1667, 0.1667, 0.3411], ["H", 0.3333, 0.5, 0.3411], ["H", 0.5, 0.8333, 0.3411], ["H", 0.6667, 0.6667, 0.3411], ["H", 0.6667, 0.1667, 0.3411], ["H", 0.8333, 0.5, 0.3411], ["H", 0.0, 0.8333, 0.3411], ["H", 1.0, 0.3333, 0.3411], ["Ga", 0.0008, 0.5002, 0.9994], ["Ga", 0.1687, 0.83, 0.9995], ["Ga", 0.0016, 0.0001, 0.0072], ["Ga", 0.1689, 0.3368, 0.9987], ["Ga", 0.3341, 0.6667, 0.9994], ["Ga", 0.3342, 0.1651, 0.9996], ["Ga", 0.4971, 0.4979, 0.0], ["Ga", 0.6683, 0.8345, 0.9989], ["Ga", 0.5026, 0.9996, 0.9989], ["Ga", 0.6648, 0.3313, 1.0], ["Ga", 0.8306, 0.6626, 0.0004], ["Ga", 0.8367, 0.1645, 0.9978], ["N", 0.1674, 0.6641, 0.0138], ["N", 0.3343, 0.9976, 0.013], ["N", 0.1675, 0.1692, 0.0135], ["N", 0.3322, 0.5005, 0.014], ["N", 0.5019, 0.8326, 0.0131], ["N", 0.5003, 0.3329, 0.0141], ["N", 0.6656, 0.6675, 0.0135], ["N", 0.8332, 0.9985, 0.014], ["N", 0.6706, 0.1663, 0.0128], ["N", 0.8334, 0.4976, 0.0137], ["N", 0.0009, 0.8315, 0.0133], ["N", 0.0, 0.3319, 0.0128], ["Ga", 0.1669, 0.6656, 0.0551], ["Ga", 0.334, 0.9997, 0.0548], ["Ga", 0.169, 0.1696, 0.0558], ["Ga", 0.3332, 0.5005, 0.0552], ["Ga", 0.4999, 0.833, 0.0548], ["Ga", 0.5007, 0.3339, 0.0552], ["Ga", 0.6659, 0.6668, 0.055], ["Ga", 0.8311, 0.9999, 0.0559], ["Ga", 0.6673, 0.1667, 0.0546], ["Ga", 0.8333, 0.4989, 0.0551], ["Ga", 0.0002, 0.8312, 0.0559], ["Ga", 0.9999, 0.3332, 0.0545], ["N", 0.0, 0.5, 0.069], ["N", 0.1667, 0.8333, 0.069], ["N", 0.0, 0.0, 0.069], ["N", 0.1667, 0.3333, 0.069], ["N", 0.3333, 0.6667, 0.069], ["N", 0.3333, 0.1667, 0.069], ["N", 0.5, 0.5, 0.069], ["N", 0.6667, 0.8333, 0.069], ["N", 0.5, 0.0, 0.069], ["N", 0.6667, 0.3333, 0.069], ["N", 0.8333, 0.6667, 0.069], ["N", 0.8333, 0.1667, 0.069], ["Ga", 0.0, 0.5, 0.1107], ["Ga", 0.1667, 0.8333, 0.1107], ["Ga", 0.0, 0.0, 0.1107], ["Ga", 0.1667, 0.3333, 0.1107], ["Ga", 0.3333, 0.6667, 0.1107], ["Ga", 0.3333, 0.1667, 0.1107], ["Ga", 0.5, 0.5, 0.1107], ["Ga", 0.6667, 0.8333, 0.1107], ["Ga", 0.5, 0.0, 0.1107], ["Ga", 0.6667, 0.3333, 0.1107], ["Ga", 0.8333, 0.6667, 0.1107], ["Ga", 0.8333, 0.1667, 0.1107], ["N", 0.1667, 0.6667, 0.1243], ["N", 0.3333, 1.0, 0.1243], ["N", 0.1667, 0.1667, 0.1243], ["N", 0.3333, 0.5, 0.1243], ["N", 0.5, 0.8333, 0.1243], ["N", 0.5, 0.3333, 0.1243], ["N", 0.6667, 0.6667, 0.1243], ["N", 0.8333, 1.0, 0.1243], ["N", 0.6667, 0.1667, 0.1243], ["N", 0.8333, 0.5, 0.1243], ["N", 0.0, 0.8333, 0.1243], ["N", 1.0, 0.3333, 0.1243], ["Ga", 0.1667, 0.6667, 0.166], ["Ga", 0.3333, 1.0, 0.166], ["Ga", 0.1667, 0.1667, 0.166], ["Ga", 0.3333, 0.5, 0.166], ["Ga", 0.5, 0.8333, 0.166], ["Ga", 0.5, 0.3333, 0.166], ["Ga", 0.6667, 0.6667, 0.166], ["Ga", 0.8333, 1.0, 0.166], ["Ga", 0.6667, 0.1667, 0.166], ["Ga", 0.8333, 0.5, 0.166], ["Ga", 0.0, 0.8333, 0.166], ["Ga", 1.0, 0.3333, 0.166], ["N", 0.0, 0.5, 0.1797], ["N", 0.1667, 0.8333, 0.1797], ["N", 0.0, 0.0, 0.1797], ["N", 0.1667, 0.3333, 0.1797], ["N", 0.3333, 0.6667, 0.1797], ["N", 0.3333, 0.1667, 0.1797], ["N", 0.5, 0.5, 0.1797], ["N", 0.6667, 0.8333, 0.1797], ["N", 0.5, 0.0, 0.1797], ["N", 0.6667, 0.3333, 0.1797], ["N", 0.8333, 0.6667, 0.1797], ["N", 0.8333, 0.1667, 0.1797], ["Ga", 0.0, 0.5, 0.2214], ["Ga", 0.1667, 0.8333, 0.2214], ["Ga", 0.0, 0.0, 0.2214], ["Ga", 0.1667, 0.3333, 0.2214], ["Ga", 0.3333, 0.6667, 0.2214], ["Ga", 0.3333, 0.1667, 0.2214], ["Ga", 0.5, 0.5, 0.2214], ["Ga", 0.6667, 0.8333, 0.2214], ["Ga", 0.5, 0.0, 0.2214], ["Ga", 0.6667, 0.3333, 0.2214], ["Ga", 0.8333, 0.6667, 0.2214], ["Ga", 0.8333, 0.1667, 0.2214], ["N", 0.1667, 0.6667, 0.235], ["N", 0.3333, 1.0, 0.235], ["N", 0.1667, 0.1667, 0.235], ["N", 0.3333, 0.5, 0.235], ["N", 0.5, 0.8333, 0.235], ["N", 0.5, 0.3333, 0.235], ["N", 0.6667, 0.6667, 0.235], ["N", 0.8333, 1.0, 0.235], ["N", 0.6667, 0.1667, 0.235], ["N", 0.8333, 0.5, 0.235], ["N", 0.0, 0.8333, 0.235], ["N", 1.0, 0.3333, 0.235], ["H", 0.3333, 1.0, 0.2568], ["H", 0.1667, 0.1667, 0.2568], ["H", 0.3333, 0.5, 0.2568], ["H", 0.5, 0.8333, 0.2568], ["H", 0.6667, 0.6667, 0.2568], ["H", 0.6667, 0.1667, 0.2568], ["H", 0.8333, 0.5, 0.2568], ["H", 0.0, 0.8333, 0.2568], ["H", 1.0, 0.3333, 0.2568], ["Nb", 0.3247, 0.5157, 0.6609], ["Sc", 0.1675, 0.2197, 0.8802], ["Sc", 0.5016, 0.1807, 0.8284], ["O", 0.6482, 0.494, 0.6835], ["Nb", 0.8341, 0.0155, 0.9279], ["O", 0.9414, 0.2628, 0.7285], ["Sc", 0.6673, 0.6669, 0.9397], ["Sc", 0.1707, 0.974, 0.8311], ["Nb", 0.216, 0.0537, 0.7677], ["O", 0.7095, 0.0154, 0.692], ["O", 0.3297, 0.1719, 0.9618], ["O", 0.0297, 0.1695, 0.6837], ["O", 0.1681, 0.3496, 0.6375], ["O", 0.7567, 0.9092, 0.7886], ["O", 0.5487, 0.5073, 0.7423], ["O", 0.5382, 0.3511, 0.8509], ["Sc", 0.8298, 0.5226, 0.6603], ["O", 0.3079, 0.6838, 0.8225], ["O", 0.4969, 0.6662, 0.9163], ["O", 0.528, 0.9975, 0.9605], ["O", 0.6048, 0.3392, 0.7932], ["O", 0.6681, 0.8553, 0.6391], ["O", 0.3307, 0.1886, 0.6353], ["N", 0.1659, 0.5053, 0.6844], ["Sc", 0.9963, 0.8434, 0.7098], ["O", 0.0121, 0.9934, 0.7407], ["Sc", 0.0034, 0.3407, 0.9341], ["O", 0.3547, 0.3753, 0.9073], ["Sc", 0.6292, 0.51, 0.8202], ["O", 0.177, 0.2088, 0.7733], ["N", 0.2228, 0.3903, 0.8509], ["O", 0.2055, 0.9107, 0.7385], ["O", 0.1776, 0.3656, 0.9597], ["Sc", 0.0804, 0.2024, 0.7291], ["Sc", 0.2379, 0.6383, 0.7821], ["O", 0.7614, 0.6128, 0.8635], ["Nb", 0.3418, 0.5043, 0.9349], ["O", 0.1316, 0.1226, 0.842], ["Sc", 0.9915, 0.3245, 0.6611], ["N", 0.9861, 0.6553, 0.9104], ["O", 0.1504, 0.7936, 0.9616], ["Nb", 0.3508, 0.0528, 0.713], ["N", 0.4048, 0.6557, 0.7585], ["Nb", 0.3782, 0.478, 0.762], ["N", 0.3403, 0.6642, 0.6386], ["O", 0.207, 0.0773, 0.9002], ["O", 0.4667, 0.6419, 0.6903], ["Nb", 0.5032, 0.3424, 0.6613], ["O", 0.8068, 0.64, 0.9622], ["O", 0.0444, 0.841, 0.8618], ["Nb", 0.7267, 0.5315, 0.7574], ["Nb", 0.9049, 0.7379, 0.8864], ["Nb", 0.352, 0.5423, 0.8304], ["N", 0.8258, 0.697, 0.7357], ["Nb", 0.1546, 0.6888, 0.9306], ["O", 0.1753, 0.5211, 0.9179], ["Sc", 0.6626, 0.66, 0.7041], ["O", 0.1371, 0.5993, 0.7443], ["O", 0.494, 0.9855, 0.638], ["N", 0.7198, 0.1263, 0.7581], ["O", 0.3397, 0.6763, 0.9593], ["O", 0.4698, 0.1901, 0.6821], ["Nb", 0.7419, 0.1649, 0.7152], ["N", 0.3747, 0.1801, 0.7407], ["Sc", 0.3015, 0.6301, 0.7185], ["Sc", 0.8407, 0.9842, 0.6615], ["O", 0.6732, 0.9993, 0.9123], ["O", 0.8299, 0.3289, 0.9184], ["Sc", 0.8203, 0.4912, 0.9365], ["O", 0.5407, 0.087, 0.7231], ["Sc", 0.9712, 0.4775, 0.7204], ["O", 0.2178, 0.456, 0.7928], ["O", 0.3547, 0.0295, 0.8551], ["O", 0.8586, 0.1619, 0.638], ["Sc", 0.5465, 0.4837, 0.8796], ["O", 0.6506, 0.3212, 0.9601], ["N", 0.4764, 0.4993, 0.9601], ["O", 0.0619, 0.9153, 0.7942], ["O", 0.9888, 0.1627, 0.9072], ["O", 0.5267, 0.6002, 0.8494], ["N", 0.0039, 0.6485, 0.69], ["O", 0.6581, 0.5053, 0.9159], ["O", 0.9938, 0.4976, 0.6393], ["Sc", 0.1206, 0.2563, 0.8123], ["O", 0.829, 0.3254, 0.6884], ["Sc", 0.4867, 0.8388, 0.9336], ["O", 0.7901, 0.4076, 0.7429], ["Nb", 0.1575, 0.6828, 0.6662], ["O", 0.1645, 0.8017, 0.6373], ["N", 0.313, 0.8379, 0.9119], ["Sc", 0.8766, 0.8371, 0.7733], ["O", 0.9258, 0.2042, 0.8078], ["O", 0.0202, 0.0215, 0.6372], ["N", 0.8569, 0.1418, 0.9577], ["O", 0.3224, 0.7991, 0.6907], ["O", 0.8297, 0.8314, 0.6883], ["Nb", 0.3362, 0.0193, 0.8958], ["Sc", 0.5529, 0.1754, 0.7678], ["O", 0.4702, 0.4842, 0.6371], ["Sc", 0.4677, 0.3046, 0.9375], ["N", 0.1832, 0.0225, 0.6883], ["Nb", 0.7513, 0.0741, 0.7933], ["O", 0.6494, 0.3554, 0.6364], ["O", 0.4445, 0.4706, 0.8019], ["O", 0.2486, 0.4053, 0.7319], ["N", 0.3438, 0.0778, 0.7969], ["O", 0.6063, 0.0926, 0.8114], ["N", 0.7804, 0.6327, 0.7914], ["N", 0.4986, 0.166, 0.9101], ["O", 0.9928, 0.4971, 0.9598], ["Nb", 0.1759, 0.1451, 0.6628], ["O", 0.8373, 0.8375, 0.9123], ["Sc", 0.5062, 0.8583, 0.6618], ["Sc", 0.6564, 0.1655, 0.9337], ["O", 0.3268, 0.3303, 0.6786], ["O", 0.8394, 0.6614, 0.6365], ["O", 0.6887, 0.8469, 0.9587]]}, "definitions": "The barrier for holes is the channel's valence edge less the insulator's, and that for electrons is the insulator's conduction edge less the channel's. By our own rule, the glass's valence edge passes over one filled level for every 20 anions, which in oxides usually puts it 0.2 to 0.7 eV under the highest, and with nitrogen can put it further. Its conduction edge passes over up to as many empty levels that are spread over fewer than ten atoms.", "run_times": ["r²SCAN and HSE06 on the channel's crystal (4 atoms): 11 s on 16 vCPUs (Intel Xeon).", "melt, quench and vibrations of the glass with PET-MAD, 6 runs (109 atoms): 1,746 to 2,359 s each on 4 vCPUs (AMD EPYC).", "r²SCAN relaxation of the glass in the DFT code, 6 runs (109 atoms): 210 to 830 s each on 16 vCPUs (Intel Xeon).", "levels of the glass in the DFT code, once with HSE06 and twice with dielectric-dependent PBE0, 6 runs (109 atoms): 312 to 743 s each on 16 vCPUs (Intel Xeon).", "melt and quench of the insulator on the channel with PET-MAD, 10 runs (285 atoms): 1,357 to 1,945 s each on 16 vCPUs (AMD EPYC).", "r²SCAN relaxation of the stack in the DFT code, 10 runs (375 atoms): 608 to 1,075 s each on 16 vCPUs (Intel Xeon)."]}